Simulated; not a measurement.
{"formula": "Ba3NiON2", "space_group": "P4/mmm", "property": "band gap", "method": {"name": "HSE06, without phonons or spin–orbit coupling", "program": "dft", "known_error": "In our tests on 44 magnetic insulators of 3d metals, HSE06 missed the measured gap, mostly an edge of absorption, by 0.7 eV on average, and was usually too wide."}, "notes": ["Whether the gap is direct is judged in the zone of the magnetic cell, which is twice as large as the crystal's primitive cell and folds its bands.", "The remaining notes are on the crystal's structure and ground state.", "r²SCAN can choose the wrong magnetic order, or give one to a crystal that really has none."], "caution": "The crystal's structure or ground state is in some doubt; see the notes after the results.", "values": {"band_gap_eV": 1.96, "gap_type": "direct", "least_direct_gap_eV": 1.96}, "structure": {"cell": {"a": 4.041, "c": 9.165}, "sites": [["Ba", "1a", 0, 0, 0], ["Ba", "2h", 0.5, 0.5, 0.2937], ["Ni", "1b", 0, 0, 0.5], ["O", "1c", 0.5, 0.5, 0], ["N", "2g", 0, 0, 0.3103]], "relaxed_in": "r²SCAN", "starting_structure": "a calculated one, made by putting other elements into a structure from the Materials Project or the Crystallography Open Database and relaxing it with the learned potential PET-OMat"}, "ground_state": {"method": "r²SCAN", "program": "dft", "energy_above_hull_meV_per_atom": 4, "band_gap_eV": 1.06, "magnetic_order": "antiferromagnetic", "kind_of_order_is_decided_in_this_method": false}, "notes_on_the_results": {"notes": ["The remaining notes are on the crystal's structure and ground state.", "The magnetic order is undecided, since the states that were compared may fill their orbitals differently."]}, "run_times": {"this_property": ["HSE06 single point with band energies (14 atoms, 32 k-points, bands at 4 k-points, spin-polarised): 33 s on 16 vCPUs (AMD EPYC)."]}}